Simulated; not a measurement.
{"formula": "AgSbAsO6", "space_group": "C2/c", "property": "magnetic ordering temperature, exchange couplings and magnons", "method": {"name": "r²SCAN fit to collinear orders' energies, with a classical Monte Carlo", "program": "The DFT code and UppASD 6.0.2", "known_error": "Our tests had too few crystals with such spins to give its error."}, "notes": ["The couplings are from the energies of collinear orders, with the relaxed crystal held. 19 runs were made, in cells of up to 72 atoms. The k-meshes have 24 to 48 points.", "The model leaves out anisotropy, which can hold a collinear order against a small gain.", "The Curie–Weiss temperature is much rougher than an ordering temperature, and can have the wrong sign where couplings compete.", "A coupling's neighbours are the number of such pairs that an atom of its first site has, on average.", "With the same couplings, quantum spins S would have mean-field and Curie–Weiss temperatures (S + 1)/S times as large as these classical ones.", "The values leave out spin–orbit coupling.", "The remaining notes are on the crystal's structure and ground state.", "r²SCAN can choose the wrong magnetic order, or give one to a crystal that really has none."], "caution": "Some of these results are doubtful; see the notes after them.", "values": {"neel_temperature_K": null, "mean_field_temperature_K": null, "curie_weiss_temperature_K": -112, "model_keeps_the_order": false, "magnon_bandwidth_meV": null, "mean_spins_with_what_they_induce_μB": {"Ag": 1.0}, "chief_couplings": [{"pair": "Ag–Ag", "distance_Å": 4.81, "neighbours": 2, "spins": "opposed", "J_meV": -0.18}, {"pair": "Ag–Ag", "distance_Å": 5.0, "neighbours": 2, "spins": "parallel", "J_meV": 0.21}, {"pair": "Ag–Ag", "distance_Å": 5.13, "neighbours": 2, "spins": "parallel", "J_meV": -1.7}, {"pair": "Ag–Ag", "distance_Å": 5.13, "neighbours": 2, "spins": "parallel", "J_meV": -0.3}, {"pair": "Ag–Ag", "distance_Å": 6.8, "neighbours": 2, "spins": "opposed", "J_meV": -13.4}, {"pair": "Ag–Ag", "distance_Å": 7.1, "neighbours": 4, "spins": "opposed", "J_meV": 0.39}]}, "structure": {"cell": {"a": 5.004, "b": 8.95, "c": 9.625, "beta": 92.28}, "sites": [["Ag", "4a", 0, 0, 0], ["Sb", "4e", 0, 0.3023, 0.25], ["As", "4e", 0, 0.6346, 0.25], ["O", "8f", 0.1413, 0.4793, 0.3564], ["O", "8f", 0.1788, 0.2282, 0.8565], ["O", "8f", 0.2055, 0.1496, 0.3625]], "relaxed_in": "r²SCAN", "starting_structure": "a calculated one from the Alexandria database"}, "ground_state": {"method": "r²SCAN", "program": "dft", "energy_above_hull_meV_per_atom": 33, "magnetic_order": "antiferromagnetic"}, "notes_on_the_results": {"notes": ["These values belong to the calculated collinear order, which may well not be the real one, and another order would have others. With no atom moved, an order that alternates from cell to cell lies 5.2 meV per Ag lower than the order that the search found.", "They are fitted to E = −Σ J e·e over pairs of unit vectors, so a positive J favours parallel spins. There are 7 couplings, out to 7.1 Å, which take in those of longer bonds. Of the couplings, 1 is too small to tell from none, and taken as none. The fit misses the energies by 0.15 meV per spin, where those energies span 31 meV per spin. Divalent silver is like divalent copper, for which KCuF₃ came out over four times too warm, and it has hardly been tested here. One of the orders lies 5.4 meV per spin below the calculated order.", "All of one atom's couplings add up to: Ag +22.1 meV. In such a sum each counts as positive where it favours this order. In the model, parallel spins lie 26 meV per spin above this order, with the structure held.", "Cooled in UppASD, the model ends in another collinear order, 5.4 meV per spin below this order. That gain is 32.9% of the cooled state's energy. In that state the Ag–Ag pairs at 5.13 Å that are parallel in this order have a mean cosine of −1.00, and the Ag–Ag pairs at 7.10 Å that are opposed in this order have a mean cosine of +1.00.", "In a classical Monte Carlo (UppASD) the cooled state orders at 70 K, against 127 K in mean field. Since that state isn't the collinear order that was calculated, neither of its temperatures is given as a value.", "The remaining notes are on the crystal's structure and ground state.", "The crystal's relaxation began in space group P-31c with 18 atoms in the primitive cell, and didn't keep that symmetry.", "Against the structure on which the magnetic orders were first compared, the lowest one's relaxation strains the crystal by up to 2.6% and shifts atoms by up to 0.34 Å.", "Without a U, the gap in r²SCAN of a compound with moments on an open d shell can be several times too narrow."]}, "run_times": {"this_property": ["r²SCAN single point, 19 runs (spin-polarised): from 19 s (36 atoms, 48 k-points) to 2.8 min (72 atoms, 30 k-points) on 16 vCPUs, summing to 17 min.", "UppASD, classical Heisenberg Monte Carlo temperature scan with the model's ground state (4 spins and 28 couplings per cell, supercells of some thousands of spins): 22 s on 16 vCPUs (Intel Xeon).", "Together these used 4.7 vCPU-hours."]}}